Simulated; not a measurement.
{"material": "amorphous SiO₂/largely crystalline HfO₂ with an oxide layer of 75% Ge and 25% Dy", "family": "dipole layers between amorphous silica and largely crystalline hafnia", "design": {"dopant": "Dy", "codopant": "Ge", "share": 75}, "added_cations_1e14_per_cm2": {"Dy": 1.81, "Ge": 5.44}, "method": "Learned potentials made this structure. NEP89 quenched the two films, and PET-MAD relaxed them, and then, with every mass set to 25 u, melted the middle of the stack at 5000 K, held it at 3200 K for 4.5 ps, cooled it to 1400 K in 9 ps and then to 100 K, and relaxed it. r²SCAN in our DFT code at 500 eV (PAW, Γ point, dipole correction) then relaxed it for up to 12 steps, towards 0.12 eV/Å. Atoms tagged 0 stayed where the potentials put them, and those tagged 2 moved as one body. The undoped stacks' and crystalline oxides' values were calculated beforehand in our DFT code, with the same PAW files. A threshold shift is the vacuum step of a blank, which is the same stack with a layer of HfO₂, less this stack's. The learned potential is poor for open 4f shells, so it melted Y in place of Dy, and only the DFT relaxation tells the two apart. There Dy is trivalent, with its 4f electrons held in the core, so their levels are left out of the gap.", "check_against_measurements": "This method missed its check: for six elements, differences between mean shifts were 0.32 V off, where 0.25 was allowed and predicting no change gives 0.44. That supports a large change's direction, and not its size. The other quantities are unchecked. Measured with Dy alone, in other stacks: about −0.25 V from a 1 nm cap, of which an unknown share reached the interface (Van Elshocht et al., Journal of Vacuum Science and Technology B 27, 209, 2009). No measured shift was compared for Ge.", "limits": "There is no silicon channel, gate metal or fixed charge, and the layer was put at the interface by hand. The potentials have no explicit long-range electrostatics. PET-MAD's energies favour large dipoles more than r²SCAN's do, so it probably exaggerates differences between layers. The slab's free faces can set its gap. The melt's height is fixed by an assumed volume for each oxide, which the added thickness mostly repeats.", "note": "This is one small glass. Its step scatters from glass to glass by 0.6 to 1.2 V, depending on the layer, so only the mean of many is a prediction. A state's shares are as our DFT code divides it among the atoms, and another division would give other shares.", "caution": "Some of these results are doubtful; see the notes after them.", "zero_of_the_shifts": "The blank only adds HfO₂ to HfO₂, which should shift nothing, yet its vacuum step lies 0.26 ± 0.05 V from that of the stack with no layer, for an unknown cause. So the zero of these shifts is unsure by about that much, and those from the blank were mostly more negative than the measured ones. This layer's mean shift is negative from the blank and positive from the stack with no layer, so the calculation doesn't show which way it moves a threshold.", "threshold_shift_of_all_cells_V": {"mean": -0.14, "standard_error": 0.072, "cells": 127, "mean_from_the_stack_with_no_layer": 0.128}, "r2SCAN": {"vacuum_step_hafnia_less_silica_eV": -0.919, "slab_gap_eV": 4.326, "highest_filled_state_shares": {"Si": 0.0, "O": 0.96, "Hf": 0.04, "Ge": 0.01, "Dy": 0.0}, "lowest_empty_state_shares": {"Si": 0.06, "O": 0.64, "Hf": 0.05, "Ge": 0.23, "Dy": 0.02}, "threshold_shift_V": -0.994, "largest_force_left_eV_per_angstrom": 0.071, "dopants": {"Dy": {"effective_coordination_number": 5.16, "oxygen_bond_angstrom": 2.282, "share_of_its_oxygens_on_Si": 0.25, "share_of_its_oxygens_on_Hf": 0.5}, "Ge": {"effective_coordination_number": 4.1, "oxygen_bond_angstrom": 1.764, "share_of_its_oxygens_on_Si": 0.24, "share_of_its_oxygens_on_Hf": 0.57}}, "Si_O_Si_bridges": 45, "oxygens_on_one_Si": 6, "O_O_bonds": 0}, "structure_from_the_learned_potentials": {"cell_angstrom": [10.5, 10.5, 29.0], "elements": "Si Si O O O O Si Si O Si Si Si O O Si O O O O O Si Si Si O Si Si O O Si Si O Si O O O O O Si Si O O O O O O O O O O O Si O Si O O O Si O O O Si O O O O O O O O Si Si O O O O O O O O Hf Hf O Hf Hf O O Hf O O Hf Hf O O O Hf O O O O O O O Hf O O Hf Hf Hf Hf O O Hf Hf O O O Hf Hf O O O O O O Hf O O Hf Hf O O O O Hf O O Hf O O O Hf O Hf O O O Ge O Dy O O Ge O O Dy O O O O O O O Ge Ge O Ge Ge", "tags": "01010001011101111101010101100000111011110001101110110101101000011001101012222211222222211221121212121111111222211221222111212212121221111122111111111111111111111111111", "positions_angstrom": [[0.085, 1.847, 6.198], [1.099, 8.29, 9.309], [5.733, 1.923, 8.861], [0.032, 3.453, 9.609], [9.48, 2.924, 5.567], [9.494, 8.159, 6.138], [8.336, 3.964, 6.194], [3.096, 7.059, 13.303], [6.788, 7.422, 5.908], [1.588, 2.921, 9.991], [6.832, 1.824, 10.051], [2.048, 0.178, 11.161], [6.843, 3.628, 5.619], [4.327, 4.866, 11.325], [4.627, 6.494, 11.006], [5.69, 3.744, 13.425], [6.043, 6.585, 11.795], [7.99, 8.754, 10.514], [8.656, 5.58, 6.09], [8.077, 10.021, 12.978], [0.212, 9.227, 6.489], [1.73, 2.596, 12.864], [4.4, 2.756, 8.466], [0.677, 2.988, 14.016], [8.275, 7.118, 6.57], [8.675, 7.469, 9.706], [1.417, 9.285, 10.575], [4.267, 8.167, 5.127], [3.259, 9.254, 5.877], [3.869, 7.798, 8.245], [1.657, 8.867, 5.766], [5.261, 3.991, 5.88], [7.917, 2.18, 12.828], [8.21, 6.154, 10.493], [4.425, 9.867, 16.327], [4.216, 2.88, 5.255], [3.28, 7.132, 11.692], [4.399, 9.695, 12.855], [7.637, 6.268, 12.008], [3.126, 3.33, 9.424], [1.594, 2.156, 5.649], [10.28, 0.24, 6.002], [2.362, 7.375, 8.673], [4.732, 7.376, 9.619], [3.679, 8.51, 13.74], [8.092, 7.309, 8.19], [8.357, 1.779, 9.509], [1.742, 1.278, 10.006], [6.542, 3.144, 10.95], [3.715, 9.208, 7.448], [7.019, 3.46, 12.464], [8.398, 7.288, 12.945], [5.203, 6.975, 5.806], [7.88, 4.782, 12.607], [8.313, 3.641, 7.774], [5.776, 9.092, 12.24], [7.17, 9.632, 11.626], [0.012, 2.103, 7.8], [10.304, 7.423, 9.752], [4.516, 6.73, 7.246], [3.172, 1.799, 5.926], [5.078, 5.465, 5.18], [3.427, 1.845, 7.537], [3.234, 3.111, 13.266], [1.511, 3.451, 11.524], [3.462, 0.288, 5.37], [4.916, 3.97, 7.492], [3.557, 10.23, 11.556], [6.673, 0.477, 10.881], [9.313, 2.744, 8.668], [4.219, 4.343, 12.879], [0.502, 9.185, 8.108], [3.051, 0.779, 18.255], [4.324, 4.286, 22.06], [1.848, 2.53, 23.818], [4.657, 6.035, 23.872], [9.906, 2.528, 23.873], [1.848, 6.033, 23.819], [5.634, 0.82, 18.168], [9.471, 6.126, 17.574], [3.214, 9.532, 22.345], [7.097, 9.534, 23.817], [5.802, 7.781, 23.447], [0.55, 4.278, 23.448], [4.324, 0.783, 22.061], [1.796, 7.783, 21.86], [0.549, 7.779, 23.446], [1.573, 6.882, 13.874], [5.741, 2.549, 19.963], [0.552, 0.778, 23.448], [8.465, 9.531, 22.345], [0.167, 4.711, 18.634], [5.504, 6.029, 19.612], [9.576, 0.78, 22.06], [4.345, 2.448, 18.433], [7.047, 7.779, 21.86], [3.022, 2.494, 20.187], [1.848, 9.53, 23.818], [0.226, 0.298, 18.05], [7.098, 6.034, 23.82], [3.104, 4.194, 18.234], [3.093, 9.589, 20.182], [6.776, 4.381, 19.71], [5.589, 4.094, 17.956], [8.168, 4.446, 18.05], [1.916, 7.865, 19.789], [1.797, 4.169, 19.742], [3.213, 6.035, 22.345], [5.799, 0.781, 23.448], [4.656, 9.531, 23.872], [7.094, 2.53, 23.817], [4.386, 9.61, 18.329], [9.662, 9.094, 18.739], [9.907, 6.029, 23.87], [1.797, 4.282, 21.862], [5.741, 7.822, 17.772], [8.463, 2.528, 22.346], [8.464, 6.03, 22.345], [4.654, 2.535, 23.873], [0.614, 9.485, 20.105], [0.538, 2.451, 19.814], [4.621, 2.339, 16.207], [9.574, 4.277, 22.061], [8.245, 2.636, 20.199], [3.214, 2.534, 22.345], [7.046, 0.781, 21.861], [10.315, 2.419, 16.721], [5.799, 4.283, 23.449], [9.503, 2.974, 18.649], [7.044, 4.283, 21.862], [8.033, 5.959, 20.307], [1.797, 0.784, 21.86], [9.575, 7.78, 22.058], [6.78, 7.619, 19.727], [6.694, 8.56, 15.092], [2.641, 5.991, 20.21], [6.941, 0.829, 19.672], [3.307, 7.803, 18.345], [4.325, 7.783, 22.058], [9.906, 9.529, 23.872], [1.65, 0.711, 19.694], [0.287, 7.358, 18.712], [4.172, 5.949, 17.796], [8.322, 9.668, 20.126], [8.287, 7.562, 18.399], [8.029, 6.456, 16.061], [4.997, 0.751, 15.5], [5.398, 5.886, 16.102], [8.811, 8.334, 14.741], [0.1, 5.022, 15.85], [8.289, 1.388, 17.981], [7.955, 0.962, 14.04], [8.386, 3.434, 15.113], [9.44, 0.651, 14.928], [6.426, 3.824, 15.944], [0.002, 7.462, 16.108], [2.683, 6.14, 16.425], [4.621, 0.49, 13.797], [1.56, 0.99, 12.534], [3.862, 5.677, 13.75], [6.743, 1.22, 15.275], [5.83, 9.465, 19.813], [9.48, 0.706, 16.758], [10.084, 3.438, 15.27], [8.922, 9.529, 16.846], [6.459, 7.313, 16.223], [1.264, 6.402, 15.543]]}, "structure_after_r2SCAN": {"cell_angstrom": [10.5, 10.5, 29.0], "elements": "Si Si O O O O Si Si O Si Si Si O O Si O O O O O Si Si Si O Si Si O O Si Si O Si O O O O O Si Si O O O O O O O O O O O Si O Si O O O Si O O O Si O O O O O O O O Si Si O O O O O O O O Hf Hf O Hf Hf O O Hf O O Hf Hf O O O Hf O O O O O O O Hf O O Hf Hf Hf Hf O O Hf Hf O O O Hf Hf O O O O O O Hf O O Hf Hf O O O O Hf O O Hf O O O Hf O Hf O O O Ge O Dy O O Ge O O Dy O O O O O O O Ge Ge O Ge Ge", "tags": "01010001011101111101010101100000111011110001101110110101101000011001101012222211222222211221121212121111111222211221222111212212121221111122111111111111111111111111111", "positions_angstrom": [[0.085, 1.847, 6.198], [1.108, 8.289, 9.305], [5.733, 1.923, 8.861], [0.037, 3.437, 9.618], [9.48, 2.924, 5.567], [9.494, 8.159, 6.138], [8.336, 3.964, 6.194], [3.185, 7.023, 13.275], [6.788, 7.422, 5.908], [1.599, 2.905, 9.992], [6.843, 1.793, 10.037], [2.107, 0.159, 11.141], [6.843, 3.628, 5.619], [4.408, 4.831, 11.294], [4.704, 6.464, 10.979], [5.774, 3.706, 13.415], [6.123, 6.549, 11.762], [8.031, 8.722, 10.5], [8.656, 5.58, 6.09], [8.129, 9.982, 12.941], [0.212, 9.227, 6.489], [1.812, 2.561, 12.856], [4.4, 2.756, 8.466], [0.777, 2.928, 14.024], [8.275, 7.118, 6.57], [8.703, 7.44, 9.695], [1.45, 9.276, 10.564], [4.267, 8.167, 5.127], [3.259, 9.254, 5.877], [3.869, 7.798, 8.245], [1.657, 8.867, 5.766], [5.261, 3.991, 5.88], [7.992, 2.128, 12.8], [8.262, 6.103, 10.453], [4.519, 9.816, 16.276], [4.216, 2.88, 5.255], [3.357, 7.092, 11.666], [4.457, 9.668, 12.82], [7.718, 6.223, 11.978], [3.127, 3.338, 9.417], [1.594, 2.156, 5.649], [10.28, 0.24, 6.002], [2.362, 7.375, 8.673], [4.762, 7.369, 9.601], [3.724, 8.493, 13.706], [8.092, 7.309, 8.19], [8.363, 1.751, 9.478], [1.781, 1.264, 9.998], [6.589, 3.105, 10.95], [3.715, 9.208, 7.448], [7.099, 3.416, 12.454], [8.501, 7.242, 12.894], [5.203, 6.975, 5.806], [7.962, 4.736, 12.567], [8.313, 3.641, 7.774], [5.821, 9.046, 12.206], [7.21, 9.6, 11.603], [0.012, 2.103, 7.8], [10.328, 7.406, 9.74], [4.516, 6.73, 7.246], [3.172, 1.799, 5.926], [5.078, 5.465, 5.18], [3.427, 1.845, 7.537], [3.314, 3.098, 13.23], [1.537, 3.417, 11.527], [3.462, 0.288, 5.37], [4.916, 3.97, 7.492], [3.621, 10.201, 11.513], [6.694, 0.434, 10.845], [9.313, 2.744, 8.668], [4.313, 4.319, 12.854], [0.502, 9.185, 8.108], [3.133, 0.714, 18.212], [4.38, 4.225, 22.022], [1.903, 2.47, 23.78], [4.712, 5.975, 23.833], [9.962, 2.468, 23.834], [1.904, 5.972, 23.78], [5.719, 0.763, 18.128], [9.559, 6.076, 17.55], [3.269, 9.472, 22.306], [7.152, 9.473, 23.778], [5.857, 7.721, 23.408], [0.606, 4.217, 23.409], [4.38, 0.723, 22.023], [1.852, 7.722, 21.821], [0.605, 7.718, 23.408], [1.665, 6.802, 13.829], [5.803, 2.485, 19.932], [0.608, 0.718, 23.409], [8.52, 9.471, 22.306], [0.226, 4.667, 18.639], [5.576, 5.978, 19.563], [9.632, 0.719, 22.022], [4.417, 2.386, 18.399], [7.102, 7.718, 21.821], [3.09, 2.435, 20.143], [1.903, 9.47, 23.78], [0.343, 0.21, 17.993], [7.154, 5.974, 23.781], [3.176, 4.131, 18.194], [3.171, 9.528, 20.134], [6.842, 4.322, 19.671], [5.663, 4.03, 17.924], [8.237, 4.386, 17.996], [2.002, 7.806, 19.741], [1.871, 4.111, 19.703], [3.269, 5.974, 22.307], [5.855, 0.721, 23.409], [4.711, 9.471, 23.833], [7.15, 2.47, 23.778], [4.473, 9.548, 18.278], [9.743, 9.038, 18.718], [9.963, 5.969, 23.831], [1.852, 4.221, 21.823], [5.848, 7.775, 17.723], [8.519, 2.468, 22.308], [8.52, 5.969, 22.306], [4.709, 2.474, 23.835], [0.693, 9.423, 20.079], [0.616, 2.383, 19.752], [4.711, 2.286, 16.168], [9.63, 4.217, 22.023], [8.31, 2.587, 20.155], [3.27, 2.473, 22.306], [7.102, 0.72, 21.822], [10.376, 2.359, 16.701], [5.854, 4.222, 23.41], [9.57, 2.925, 18.618], [7.1, 4.223, 21.824], [8.093, 5.89, 20.262], [1.852, 0.723, 21.822], [9.631, 7.72, 22.019], [6.855, 7.564, 19.687], [6.784, 8.497, 15.027], [2.706, 5.932, 20.168], [7.014, 0.769, 19.633], [3.402, 7.737, 18.301], [4.381, 7.723, 22.02], [9.962, 9.469, 23.833], [1.725, 0.648, 19.645], [0.388, 7.318, 18.645], [4.249, 5.878, 17.746], [8.393, 9.614, 20.094], [8.385, 7.503, 18.386], [8.124, 6.431, 16.031], [5.089, 0.704, 15.46], [5.495, 5.82, 16.072], [8.903, 8.289, 14.707], [0.209, 4.948, 15.842], [8.386, 1.299, 17.964], [8.043, 0.91, 14.012], [8.47, 3.392, 15.074], [9.519, 0.583, 14.899], [6.5, 3.764, 15.914], [0.086, 7.399, 16.047], [2.772, 6.072, 16.367], [4.701, 0.467, 13.752], [1.649, 0.955, 12.526], [3.987, 5.661, 13.722], [6.831, 1.17, 15.241], [5.901, 9.406, 19.772], [9.578, 0.631, 16.737], [10.162, 3.38, 15.252], [9.011, 9.457, 16.816], [6.545, 7.26, 16.171], [1.344, 6.335, 15.496]]}, "notes_on_the_results": {"known_limit": "Where our DFT code holds a lanthanide's 4f shell in the core, it uses pslibrary's PAW files with an added f projector. That projector was set by agreement with VASP, so a repeat in VASP isn't wholly independent. "}, "run_times": ["melt and quench of 2 cells with the learned potential PET-MAD, 64 runs (167 atoms): 2,056 to 4,812 s each on 4 vCPUs (AMD EPYC, Intel Xeon).", "r²SCAN relaxation in our DFT code, 127 runs (167 atoms): 103 to 2,742 s each on 16 vCPUs (AMD EPYC, Intel Xeon).", "HSE06 single point in our DFT code, 4 runs (167 atoms): 572 to 2,752 s each on 16 vCPUs (AMD EPYC, Intel Xeon)."]}